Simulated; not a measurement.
{"material": "amorphous SiO₂/largely crystalline HfO₂ with an oxide layer of V", "family": "dipole layers between amorphous silica and largely crystalline hafnia", "design": {"dopant": "V", "codopant": null, "share": 50}, "added_cations_1e14_per_cm2": {"V": 7.26}, "method": "Learned potentials made this structure. NEP89 quenched the two films, and PET-MAD relaxed them, and then, with every mass set to 25 u, melted the middle of the stack at 5000 K, held it at 3200 K for 4.5 ps, cooled it to 1400 K in 9 ps and then to 100 K, and relaxed it. r²SCAN at 500 eV (PAW, Γ point, dipole correction) then relaxed it for up to 12 steps, towards 0.12 eV/Å. Atoms tagged 0 stayed where the potentials put them, and those tagged 2 moved as one body. The undoped stacks' and crystalline oxides' values were calculated beforehand in the DFT code, with the same PAW files. A threshold shift is the vacuum step of a blank, which is the same stack with a layer of HfO₂, less this stack's.", "check_against_measurements": "This method missed its check: for six elements, differences between mean shifts were 0.32 V off, where 0.25 was allowed and predicting no change gives 0.44. That supports a large change's direction, and not its size. The other quantities are unchecked. No measured shift was compared for V.", "limits": "There is no silicon channel, gate metal or fixed charge, and the layer was put at the interface by hand. The potentials have no explicit long-range electrostatics. PET-MAD's energies favour large dipoles more than r²SCAN's do, so it probably exaggerates differences between layers. The slab's free faces can set its gap. The melt's height is fixed by an assumed volume for each oxide, which the added thickness mostly repeats.", "note": "This is one small glass. Its step scatters from glass to glass by 0.6 to 1.2 V, depending on the layer, so only the mean of many is a prediction. A state's shares are as the DFT code divides it among the atoms, and another division would give other shares.", "zero_of_the_shifts": "The blank only adds HfO₂ to HfO₂, which should shift nothing, yet its vacuum step lies 0.26 ± 0.05 V from that of the stack with no layer, for an unknown cause. So the zero of these shifts is unsure by about that much, and those from the blank were mostly more negative than the measured ones.", "threshold_shift_of_all_cells_V": {"mean": -0.254, "standard_error": 0.067, "cells": 125, "mean_from_the_stack_with_no_layer": 0.003}, "r2SCAN": {"vacuum_step_hafnia_less_silica_eV": -0.825, "slab_gap_eV": 1.796, "highest_filled_state_shares": {"O": 0.96, "Si": 0.0, "Hf": 0.04, "V": 0.0}, "lowest_empty_state_shares": {"O": 0.27, "Si": 0.0, "Hf": 0.01, "V": 0.72}, "threshold_shift_V": -0.877, "largest_force_left_eV_per_angstrom": 0.098, "dopants": {"V": {"effective_coordination_number": 3.68, "oxygen_bond_angstrom": 1.709, "share_of_its_oxygens_on_Si": 0.21, "share_of_its_oxygens_on_Hf": 0.59}}, "Si_O_Si_bridges": 45, "oxygens_on_one_Si": 6, "O_O_bonds": 0}, "structure_from_the_learned_potentials": {"cell_angstrom": [10.5, 10.5, 30.0], "elements": "O O O O O Si Si Si Si O Si Si O O O O O O O O Si Si O O Si Si O O O O Si O O Si Si O O Si O O Si Si Si Si O Si O O O O O O Si Si O O O Si O O O O O Si O O O O O Si O O Hf O Hf Hf Hf Hf O O O O O O O O O O O Hf O O O O O O O O O O O O O O Hf Hf Hf O O O O O Hf Hf Hf O O O O O Hf Hf Hf Hf Hf Hf O Hf O Hf Hf O O O O O Hf Hf O O Hf O O O V O O O O V O O O V O O V O V O O O V V O V O O O O O O", "tags": "0110100111100100111001010110001111000011111110111000011100000000001110012211112111212112212221211212122112122121212112121221222211221111212221121111111111111111111111111111", "positions_angstrom": [[1.5, 6.109, 8.661], [10.442, 2.467, 11.586], [9.84, 10.38, 12.223], [9.453, 1.032, 5.335], [10.452, 7.806, 12.644], [4.208, 8.184, 6.34], [9.647, 2.476, 6.129], [9.613, 6.757, 11.772], [0.404, 9.359, 12.855], [3.665, 9.34, 10.363], [7.683, 4.038, 9.6], [3.072, 6.487, 8.528], [7.533, 4.379, 8.031], [9.932, 5.188, 12.147], [8.498, 3.562, 5.716], [2.8, 2.696, 7.654], [2.101, 0.869, 9.887], [1.388, 4.515, 10.7], [1.717, 9.611, 11.937], [9.347, 2.106, 7.693], [7.524, 4.675, 6.444], [10.396, 4.021, 11.094], [7.769, 8.031, 7.773], [3.764, 3.875, 11.269], [6.704, 9.218, 7.803], [0.42, 7.318, 8.959], [8.027, 6.976, 12.063], [3.265, 4.152, 5.569], [8.193, 6.123, 6.06], [9.105, 8.671, 5.533], [2.806, 5.187, 11.101], [5.807, 2.58, 12.429], [9.298, 0.664, 9.828], [6.613, 1.798, 11.271], [9.963, 10.041, 5.846], [0.976, 9.902, 5.326], [5.645, 8.907, 6.618], [2.952, 1.328, 8.518], [5.79, 0.443, 11.001], [2.828, 5.958, 12.546], [6.952, 5.769, 12.104], [2.096, 9.76, 10.374], [9.465, 1.169, 11.374], [4.186, 5.897, 13.441], [9.923, 6.94, 10.178], [2.338, 2.895, 6.097], [2.195, 4.619, 18.815], [3.476, 6.275, 10.093], [6.974, 5.078, 10.639], [3.351, 7.867, 7.693], [0.69, 3.065, 5.965], [9.98, 10.101, 7.468], [4.397, 5.188, 6.208], [4.952, 10.162, 9.874], [5.927, 9.084, 9.203], [5.472, 6.267, 12.521], [5.934, 4.643, 6.004], [2.359, 10.478, 5.942], [3.961, 5.355, 7.776], [3.424, 9.337, 5.52], [2.252, 0.192, 7.574], [2.692, 1.472, 5.347], [4.458, 0.77, 8.782], [8.807, 7.499, 6.666], [10.143, 7.243, 7.53], [4.354, 6.725, 5.593], [9.848, 8.286, 16.635], [9.28, 4.008, 9.904], [6.896, 2.635, 9.896], [9.003, 0.622, 8.25], [7.481, 0.161, 7.82], [1.208, 8.689, 9.464], [3.989, 5.032, 24.245], [5.139, 3.28, 24.669], [7.568, 8.566, 20.449], [9.384, 2.631, 17.417], [0.841, 5.166, 20.183], [0.771, 8.544, 19.695], [10.389, 3.29, 24.673], [1.17, 10.215, 21.043], [4.226, 6.468, 20.656], [4.248, 3.547, 20.763], [2.697, 3.288, 24.62], [9.79, 4.591, 17.337], [5.459, 5.032, 22.856], [1.163, 3.188, 20.962], [9.447, 4.833, 20.105], [5.458, 8.533, 22.853], [10.385, 10.289, 24.668], [2.751, 10.307, 17.773], [7.943, 10.288, 24.619], [7.985, 8.537, 22.662], [5.46, 1.535, 22.85], [5.695, 1.616, 19.41], [2.694, 10.285, 24.616], [6.209, 7.939, 16.806], [7.386, 4.739, 13.327], [2.738, 1.54, 22.661], [4.847, 10.338, 17.648], [2.736, 8.539, 22.656], [9.62, 0.846, 16.474], [5.136, 10.284, 24.666], [5.134, 6.782, 24.668], [4.195, 3.403, 17.844], [10.438, 6.374, 16.82], [1.324, 10.29, 23.143], [7.598, 1.587, 20.316], [7.987, 5.036, 22.664], [10.385, 6.786, 24.669], [3.057, 8.71, 16.481], [7.942, 6.79, 24.619], [2.846, 8.724, 19.224], [6.577, 3.284, 23.144], [0.827, 1.411, 19.975], [1.327, 3.29, 23.145], [2.693, 1.449, 16.642], [6.94, 6.753, 21.058], [7.989, 1.539, 22.663], [4.452, 10.215, 21.208], [7.946, 3.288, 24.62], [4.058, 4.959, 19.454], [3.986, 8.533, 24.242], [9.237, 8.537, 24.247], [7.577, 5.038, 20.274], [6.573, 6.784, 23.144], [9.24, 5.036, 24.248], [2.692, 6.789, 24.612], [3.992, 1.534, 24.244], [1.384, 6.933, 21.033], [4.049, 1.59, 20.867], [6.575, 10.285, 23.143], [0.208, 8.539, 22.857], [7.024, 10.351, 21.101], [9.393, 1.5, 19.544], [7.719, 6.581, 18.455], [6.959, 3.31, 21.075], [9.24, 1.539, 24.248], [3.846, 8.377, 20.85], [0.21, 1.543, 22.857], [2.738, 5.034, 22.659], [1.322, 6.788, 23.14], [0.536, 9.658, 14.438], [0.54, 6.753, 18.68], [0.208, 5.038, 22.855], [3.364, 7.087, 16.248], [0.793, 2.512, 18.148], [3.221, 1.875, 13.152], [0.874, 10.185, 18.452], [2.833, 1.262, 19.352], [9.684, 9.776, 15.669], [6.024, 4.86, 18.776], [6.138, 2.068, 16.665], [5.614, 8.406, 19.451], [6.045, 9.255, 18.018], [1.845, 6.412, 16.116], [4.35, 6.309, 17.518], [6.386, 6.304, 17.471], [6.808, 5.351, 16.122], [5.869, 2.78, 18.038], [4.142, 6.922, 14.692], [4.275, 4.365, 14.011], [8.556, 3.249, 15.466], [4.185, 3.069, 12.788], [8.082, 4.744, 14.937], [1.958, 3.849, 16.077], [2.375, 3.007, 17.333], [7.494, 9.895, 18.563], [9.405, 8.527, 20.132], [8.033, 1.584, 11.957], [9.299, 5.862, 15.021], [7.676, 2.997, 18.541], [8.329, 9.627, 14.877]]}, "structure_after_r2SCAN": {"cell_angstrom": [10.5, 10.5, 30.0], "elements": "O O O O O Si Si Si Si O Si Si O O O O O O O O Si Si O O Si Si O O O O Si O O Si Si O O Si O O Si Si Si Si O Si O O O O O O Si Si O O O Si O O O O O Si O O O O O Si O O Hf O Hf Hf Hf Hf O O O O O O O O O O O Hf O O O O O O O O O O O O O O Hf Hf Hf O O O O O Hf Hf Hf O O O O O Hf Hf Hf Hf Hf Hf O Hf O Hf Hf O O O O O Hf Hf O O Hf O O O V O O O O V O O O V O O V O V O O O V V O V O O O O O O", "tags": "0110100111100100111001010110001111000011111110111000011100000000001110012211112111212112212221211212122112122121212112121221222211221111212221121111111111111111111111111111", "positions_angstrom": [[1.5, 6.109, 8.661], [10.416, 2.502, 11.588], [9.843, 10.404, 12.192], [9.453, 1.032, 5.335], [10.455, 7.84, 12.626], [4.208, 8.184, 6.34], [9.647, 2.476, 6.129], [9.601, 6.802, 11.755], [0.405, 9.39, 12.833], [3.669, 9.346, 10.366], [7.644, 4.076, 9.607], [3.072, 6.487, 8.528], [7.533, 4.379, 8.031], [9.896, 5.232, 12.143], [8.498, 3.562, 5.716], [2.8, 2.696, 7.654], [2.101, 0.878, 9.884], [1.352, 4.553, 10.704], [1.725, 9.635, 11.93], [9.347, 2.106, 7.693], [7.524, 4.675, 6.444], [10.361, 4.056, 11.101], [7.769, 8.031, 7.773], [3.719, 3.904, 11.343], [6.704, 9.218, 7.803], [0.428, 7.326, 8.953], [8.017, 7.068, 12.0], [3.265, 4.152, 5.569], [8.193, 6.123, 6.06], [9.105, 8.671, 5.533], [2.774, 5.212, 11.108], [5.772, 2.567, 12.484], [9.277, 0.687, 9.828], [6.586, 1.82, 11.31], [9.963, 10.041, 5.846], [0.976, 9.902, 5.326], [5.645, 8.907, 6.618], [2.952, 1.328, 8.518], [5.784, 0.46, 11.002], [2.788, 6.046, 12.514], [6.914, 5.887, 12.026], [2.103, 9.769, 10.368], [9.447, 1.199, 11.37], [4.179, 6.043, 13.362], [9.927, 6.958, 10.166], [2.338, 2.895, 6.097], [2.195, 4.756, 18.652], [3.478, 6.265, 10.085], [6.935, 5.18, 10.571], [3.351, 7.867, 7.693], [0.69, 3.065, 5.965], [9.98, 10.101, 7.468], [4.397, 5.188, 6.208], [4.957, 10.168, 9.878], [5.93, 9.086, 9.204], [5.436, 6.414, 12.403], [5.934, 4.643, 6.004], [2.359, 10.478, 5.942], [3.961, 5.355, 7.776], [3.424, 9.337, 5.52], [2.252, 0.192, 7.574], [2.692, 1.472, 5.347], [4.458, 0.77, 8.782], [8.807, 7.499, 6.666], [10.143, 7.243, 7.53], [4.354, 6.725, 5.593], [9.773, 8.409, 16.577], [9.237, 4.032, 9.925], [6.846, 2.691, 9.95], [9.003, 0.622, 8.25], [7.481, 0.161, 7.82], [1.218, 8.696, 9.459], [3.982, 5.2, 24.056], [5.132, 3.449, 24.481], [7.564, 8.743, 20.279], [9.381, 2.76, 17.235], [0.839, 5.331, 20.016], [0.759, 8.695, 19.498], [10.382, 3.459, 24.485], [1.129, 10.378, 20.848], [4.231, 6.636, 20.463], [4.262, 3.706, 20.595], [2.69, 3.456, 24.432], [9.767, 4.725, 17.164], [5.452, 5.2, 22.667], [1.143, 3.35, 20.782], [9.444, 4.996, 19.926], [5.451, 8.702, 22.665], [10.378, 10.458, 24.48], [2.746, 10.483, 17.612], [7.936, 10.456, 24.431], [7.978, 8.706, 22.473], [5.453, 1.703, 22.662], [5.662, 1.782, 19.203], [2.687, 10.453, 24.428], [6.257, 8.069, 16.621], [7.323, 4.844, 13.238], [2.731, 1.708, 22.473], [4.845, 10.469, 17.466], [2.729, 8.707, 22.468], [9.532, 0.945, 16.344], [5.129, 10.452, 24.478], [5.126, 6.95, 24.48], [4.198, 3.593, 17.639], [10.41, 6.503, 16.668], [1.317, 10.458, 22.955], [7.567, 1.749, 20.079], [7.98, 5.204, 22.476], [10.378, 6.955, 24.481], [3.026, 8.871, 16.333], [7.935, 6.959, 24.431], [2.839, 8.9, 19.067], [6.57, 3.452, 22.956], [0.81, 1.582, 19.802], [1.32, 3.459, 22.957], [2.725, 1.624, 16.48], [6.941, 6.934, 20.881], [7.982, 1.708, 22.474], [4.481, 10.375, 20.984], [7.939, 3.456, 24.432], [4.064, 5.108, 19.287], [3.98, 8.701, 24.054], [9.23, 8.705, 24.059], [7.58, 5.215, 20.136], [6.566, 6.952, 22.956], [9.233, 5.205, 24.06], [2.686, 6.957, 24.424], [3.985, 1.702, 24.056], [1.368, 7.111, 20.849], [4.054, 1.752, 20.693], [6.568, 10.454, 22.955], [0.201, 8.707, 22.669], [7.033, 10.529, 20.913], [9.385, 1.706, 19.342], [7.747, 6.724, 18.291], [6.969, 3.462, 20.875], [9.234, 1.708, 24.06], [3.853, 8.538, 20.678], [0.203, 1.711, 22.669], [2.731, 5.202, 22.471], [1.315, 6.956, 22.952], [0.535, 9.713, 14.41], [0.535, 6.881, 18.514], [0.201, 5.206, 22.667], [3.338, 7.253, 16.115], [0.793, 2.653, 17.956], [3.19, 2.039, 13.362], [0.869, 10.34, 18.248], [2.817, 1.435, 19.193], [9.633, 9.864, 15.578], [6.034, 5.028, 18.623], [6.065, 2.176, 16.437], [5.639, 8.559, 19.245], [6.065, 9.411, 17.813], [1.82, 6.561, 15.971], [4.346, 6.504, 17.366], [6.403, 6.453, 17.329], [6.806, 5.434, 16.011], [5.854, 2.924, 17.801], [4.136, 7.115, 14.569], [4.32, 4.54, 13.99], [8.599, 3.361, 15.273], [4.19, 3.155, 12.876], [8.077, 4.866, 14.821], [1.929, 3.998, 15.897], [2.373, 3.179, 17.163], [7.485, 10.105, 18.365], [9.384, 8.698, 19.897], [8.017, 1.6, 11.967], [9.264, 6.02, 14.864], [7.64, 3.116, 18.287], [8.311, 9.681, 14.735]]}, "run_times": ["melt and quench of 2 cells with the learned potential PET-MAD, 64 runs (172 atoms): 2,081 to 5,936 s each on 4 vCPUs (AMD EPYC, Intel Xeon).", "r²SCAN relaxation, 128 runs (172 atoms): 104 to 733 s each on 16 vCPUs (AMD EPYC, Intel Xeon).", "HSE06 single point, 4 runs (172 atoms): 557 to 805 s each on 16 vCPUs (AMD EPYC)."]}